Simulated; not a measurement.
{"material": "A free film of tetragonal (P4₂/nmc) HfO2 with (100) faces, 8 layers of cations thick, at +3% biaxial strain, bare", "series": ["A free film of tetragonal (P4₂/nmc) HfO2 with (100) faces, 8 layers of cations thick, bare. What changes is the strain.", "A free film of HfO2 with faces that come from the fluorite cube's {110}, 8 layers of cations thick, at +3% biaxial strain, bare. What changes is the phase and its face.", "A free film of a compound in the phase tetragonal (P4₂/nmc) with (100) faces, 8 layers of cations thick, at +3% biaxial strain, bare. What changes is the compound."], "method": "Plane-wave PAW DFT in VASP 6.6.1, with static nuclei and a 600 eV cutoff, on a neutral periodic film of Hf16O32 with 14 Å of vacuum and a dipole correction. It was cut from the crystal's r²SCAN+rVV10 structure (indexed on a cell of 3.565, 3.565 and 5.157 Å at 90.0°, 90.0° and 90.0°), with a face of 5.312 × 7.344 Å at 90.0°. Energies are on a 2×1 k-mesh that is shifted off Γ. Levels are on a 2×2 one with Γ, which can miss a band's edge, and so are HSE06's energies, as differences from r²SCAN+rVV10's. One-shot HSE06 is HSE06's energy and levels on r²SCAN+rVV10's orbitals, without self-consistency. There is no vibrational energy, substrate or electrode. The learned potential PET-MAD, with an electrostatic term of ours, relaxed 228 arrangements of a face on 1 cut between the layers of cations, with the inside held, and then 39 whole films. It also relaxed 13 starts made from the forms that like films take at another thickness or strain, in a smaller cell or in a like compound. With steps from PET-MAD, r²SCAN+rVV10 relaxed 6 structures, and this is the lowest. The others ended +0.00, +1.65, +1.74, +1.74 and +2.03 eV from it. One that only DFT keeps may have little or no barrier against leaving its phase. No larger cell was searched, and no other phase unless this film or a like one fell into it. Every atom was free, with no symmetry. The other functionals' values are single points on that structure and on its crystal's. By our own marks, a film keeps its phase if at most a twentieth of its middle layers' bonds break, as few are new, and as vectors they lie within 0.3 Å of the crystal's on average, and keep 40% of the differences between their lengths. A bond that moves by over 1.2 Å counts as broken.", "known_errors": ["r²SCAN+rVV10's bare surface energies, as means over Wulff shapes, against 17 measured on oxides, nearly all by calorimetry on powders: 28% off on average (our mark is 25%), and 7 are too large in size; the changes between them are 79% off (mark 50%), and 37 of 49 go the right way. This missed our marks. The measurements disagree too: monoclinic ZrO2 has 3.45 J/m² by its heat of solution (Radha et al., 2009), and 1.93 by that of adsorbing water (Drazin and Castro, 2015).", "r²SCAN+rVV10's shifts of the outer atoms, against 18 from diffraction on TiO2, Al2O3, MgO and ZnO: 64% off on average (our mark is 40%), and 12 are too large in size; 16 of 18 have the right sign. This missed our marks.", "The crystals' ionisation energies in HSE06, one-shot or self-consistent, against 9 from photoemission on oxides and GaN: 7% off on average (our mark is 10%), and 3 are too large in size; the changes between them are 71% off (mark 50%), and 24 of 27 go the right way. This missed our marks.", "A search with twice the effort, from another seed, found a lower form, by over 0.02 J/m², in 0 of 40 bare films that keep their phase. The largest gain was 0.00 J/m², or 0% of their mean surface energy.", "The records give the forms so found, but a film with no such start may have missed as much.", "In PBEsol, Quantum ESPRESSO's energies for each area differ from VASP's by 1.1% on average, in 82 of our bare films.", "On average over the 348 of our bare HfO2 films that had both, one-shot HSE06 differs from self-consistent HSE06 by 0.3% in the energy for each area, +0.05 eV (+0.6%) in the ionisation energy and +0.13 eV (+2.5%) in the gap.", "Another code, our DFT code, with its own PAW files, puts the polar, antipolar and tetragonal crystals' r²SCAN+rVV10 energies over the monoclinic's within 2.1 meV per cation of VASP's, and within 3.5%."], "doubts": ["Some of these results are doubtful; see the notes after them."], "thickness_at_the_crystal's_density_nm": 1.39, "r²SCAN+rVV10_phase": "Of the 96 bonds that its middle has as cut, it has broken 12, and it has made 0 new. As vectors they lie 0.46 Å from the crystal's, and have 107% of the differences between their lengths. The coordination there is 6.0. So it has left its phase, as it was cut. Of the compound's crystals that we calculated, each turned and strained to fit, the nearest to its middle is tetragonal (P4₂/nmc), with the atoms a root-mean-square 0.26 Å off, and the next is cubic P-43m (the rhombohedral R3m phase before any strain), at 0.33 Å. That is no close fit.", "energies": {"about": "The film's energy over that of its crystal under the same strain, for the area of its two faces, so it's their mean.", "excess_energy_J_per_m2": {"r²SCAN+rVV10": 1.637, "r²SCAN": 1.353, "PBEsol": 1.228, "LDA": 1.467, "one-shot HSE06": 1.185, "HSE06": 1.176, "spread_as_percent_of_the_main_value": 28}, "the_compound's_usual_phase": "monoclinic (P2₁/c)", "the_film's_energy_over_that_phase's_crystal_meV_per_cation": {"r²SCAN+rVV10": 678.3, "r²SCAN": 598.0, "PBEsol": 559.7, "LDA": 649.9, "one-shot HSE06": 559.3, "HSE06": 556.1}, "its_own_crystal's_part_of_that_meV_per_cation": {"r²SCAN+rVV10": 179.9, "r²SCAN": 186.1, "PBEsol": 186.1, "LDA": 203.5, "one-shot HSE06": 198.7, "HSE06": 198.2}}, "r²SCAN+rVV10_stress": {"about": "The film's stress beyond its crystal's, as the mean of its two faces. It's positive where a face would shrink, and x is along the cell's first axis.", "excess_stress_N_per_m": {"xx": -6.99, "yy": 10.54, "xy": -0.03}, "the_crystal's_own_GPa": {"xx": 8.5, "yy": 7.07, "xy": 0.03}}, "levels_eV": {"the_top's_vacuum_over_the_bottom's": {"r²SCAN+rVV10": 0.0, "r²SCAN": 0.0, "PBEsol": 0.0, "LDA": 0.0, "HSE06": 0.0}, "about_the_edges": "Against the vacuum beside each face. The film's own edges are its last filled and first empty levels, wherever in the film they lie.", "the_film's_own_edges": {"r²SCAN+rVV10": {"top": {"ionisation_energy": 6.13, "electron_affinity": 1.71}, "bottom": {"ionisation_energy": 6.13, "electron_affinity": 1.71}, "gap": 4.42}, "one-shot HSE06": {"top": {"ionisation_energy": 6.89, "electron_affinity": 1.42}, "bottom": {"ionisation_energy": 6.89, "electron_affinity": 1.41}, "gap": 5.47}, "HSE06": {"top": {"ionisation_energy": 6.82, "electron_affinity": 1.49}, "bottom": {"ionisation_energy": 6.82, "electron_affinity": 1.49}, "gap": 5.33}}}, "r²SCAN+rVV10_structure": {"about": "Coordinations are Hoppe's effective ones, with their weighted bond lengths. An anion's charge is Bader's, with its hydrogens'. A face's anions are those down to 1.2 Å under its outer layer of cations.", "space_group_within_0.05_A": "P2_1/m", "its_cut_leaves_two_like_faces": true, "the_crystal": {"coordination": 6.0, "bond_A": 2.128, "bader_charge_e": 2.66, "anions": ["8 O on 4 cations at 2.24 Å, -1.33 e"]}, "layers_of_cations_from_the_top": {"coordination": [5.4, 6.2, 6.0, 6.1, 6.1, 6.0, 6.2, 5.4], "bond_A": [2.11, 2.128, 2.103, 2.112, 2.112, 2.103, 2.128, 2.11], "bader_charge_e": [2.61, 2.63, 2.64, 2.65, 2.65, 2.64, 2.63, 2.61]}, "spacings_between_them_A": [1.064, 2.498, 1.196, 2.409, 1.197, 2.497, 1.064], "their_changes_from_the_crystal's_percent": [-38.9, 43.4, -31.3, 38.3, -31.3, 43.4, -38.9], "each_face's_anions_and_any_foreign_ones_inside": {"top": ["4 O on 3 cations at 2.16 Å, -1.31 e"], "bottom": ["4 O on 3 cations at 2.16 Å, -1.31 e"]}, "cell_A": [[5.312, 0.0, 0.0], [0.0, 7.344, 0.0], [0.0, 0.0, 26.7]], "fractional_positions": {"O": "0.4688 0.5001 0.7378; 0.4688 0.0001 0.7378; 0.0136 0.5000 0.7361; 0.0136 0.0001 0.7361; 0.5411 0.2501 0.6735; 0.5411 0.7501 0.6735; 0.0139 0.7500 0.6670; 0.0139 0.2500 0.6670; 0.8029 0.0000 0.6043; 0.8029 0.5000 0.6043; 0.2750 0.0000 0.5976; 0.2750 0.5000 0.5976; 0.3777 0.7500 0.5370; 0.3777 0.2500 0.5370; 0.8493 0.7499 0.5318; 0.8493 0.2499 0.5318; 0.6490 0.9999 0.4682; 0.6490 0.5000 0.4682; 0.1206 0.4999 0.4629; 0.1206 0.9999 0.4629; 0.2236 0.7499 0.4023; 0.2236 0.2499 0.4023; 0.6957 0.2498 0.3957; 0.6957 0.7498 0.3957; 0.4853 0.9999 0.3330; 0.4853 0.4999 0.3330; 0.9582 0.4998 0.3265; 0.9582 0.9998 0.3265; 0.4858 0.2498 0.2639; 0.4857 0.7499 0.2639; 0.0304 0.2498 0.2622; 0.0304 0.7498 0.2622", "Hf": "0.2602 0.2501 0.7233; 0.2602 0.7501 0.7233; 0.7461 0.5001 0.6835; 0.7461 0.0001 0.6835; 0.0899 0.7500 0.5899; 0.0899 0.2500 0.5899; 0.5650 0.0000 0.5451; 0.5650 0.5000 0.5451; 0.9335 0.2499 0.4549; 0.9335 0.7499 0.4549; 0.4086 0.5000 0.4100; 0.4086 0.0000 0.4100; 0.7532 0.7498 0.3165; 0.7532 0.2498 0.3165; 0.2391 0.9998 0.2767; 0.2390 0.4998 0.2767"}}, "notes_on_the_results": {"doubts": ["This film has left the phase that it was cut from, so its values are those of what it became, and its energy for each area isn't that phase's surface energy. "]}, "run_times": ["a crystal's r²SCAN+rVV10 relaxation in VASP, with steps from PET-MAD, 6 runs (12 atoms): 264 to 519 s each on 8 vCPUs (AMD EPYC).", "a crystal's r²SCAN+rVV10 relaxation in VASP, with steps from PET-MAD, 4 runs (12 to 24 atoms): 339 to 482 s each on 16 vCPUs (AMD EPYC).", "a search of the faces with the learned potential PET-MAD, 2 runs (48 atoms): 188 to 444 s each on 16 vCPUs (AMD EPYC).", "a film's r²SCAN+rVV10 relaxation in VASP, with steps from PET-MAD, 10 runs (48 atoms): 263 to 2,175 s each on 16 vCPUs (AMD EPYC, Intel Xeon).", "relaxations with the learned potential PET-MAD, 2 runs (48 atoms): 63 to 113 s each on 8 vCPUs (AMD EPYC, Intel Xeon).", "a film's single points in VASP, in r²SCAN+rVV10, r²SCAN, PBEsol and the LDA, with Bader's charges by critic2 (48 atoms): 537 s on 16 vCPUs (AMD EPYC).", "a film's one-shot HSE06 single point in VASP, after one in r²SCAN+rVV10 (48 atoms): 448 s on 16 vCPUs (AMD EPYC).", "a film's HSE06 single point in VASP, after one in r²SCAN+rVV10 (48 atoms): 3,618 s on 32 vCPUs (Intel Xeon).", "a crystal's single points in VASP, in r²SCAN+rVV10, r²SCAN, PBEsol and the LDA, with Bader's charges by critic2, 3 runs (12 atoms): 150 to 288 s each on 8 vCPUs (AMD EPYC).", "a crystal's one-shot HSE06 single point in VASP, after one in r²SCAN+rVV10, 4 runs (12 atoms): 135 to 237 s each on 8 vCPUs (AMD EPYC).", "a crystal's HSE06 single point in VASP, after one in r²SCAN+rVV10, 4 runs (12 atoms): 583 to 969 s each on 32 vCPUs (AMD EPYC, Intel Xeon).", "a crystal's single points in VASP, in r²SCAN+rVV10, r²SCAN, PBEsol and the LDA, with Bader's charges by critic2 (12 atoms): 176 s on 16 vCPUs (AMD EPYC)."]}